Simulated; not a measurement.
{"formula": "Ag3PdF7", "space_group": "Cm", "property": "surface energy and band edges", "of": {"face": "(0 0 1)", "terminations": ["2 F, with F at 0.23 Å beneath it as cut", "F, with 2 Ag at 1.00 Å beneath it as cut"]}, "method": {"name": "r²SCAN on a slab", "program": "dft"}, "notes": ["The cut breaks 9.9 Ag–F (2.24 to 2.34 Å) bonds per nm², besides 13.2 Ag–F (2.60 to 2.63 Å) contacts, for the two new faces together.", "The slab's two sides differ, so its energy and stress are their means, and any pair of numbers is in the order of the terminations.", "The slab is bare and stoichiometric. A learned potential (PET-OMat) chose its cut.", "The remaining notes are on the crystal's structure and ground state.", "r²SCAN puts Cu's and Ag's filled d levels too high, so such a compound's gap is typically 1 to 2 eV too narrow, and can close."], "caution": "Some of these results are doubtful; see the notes after them.", "structure": {"cell": {"a": 7.78, "b": 7.771, "c": 5.798, "beta": 118.3}, "sites": [["Ag", "2a", 0, 0, 0], ["Ag", "4b", 0.0012, 0.2366, 0.406], ["Pd", "2a", 0.4944, 0, -0.0852], ["F", "2a", 0.3564, 0, 0.1218], ["F", "2a", 0.6437, 0, 0.7268], ["F", "2a", 0.98, 0, 0.602], ["F", "4b", 0.1586, 0.3161, 0.1444], ["F", "4b", 0.3318, 0.1788, 0.6825]], "relaxed_in": "r²SCAN", "starting_structure": "a calculated one from the Alexandria database", "slab": {"atoms": 88, "thickness_A": 20.4, "surface_cell": {"a": 5.5, "b": 11.0, "gamma": 90.1}}}, "values": {"mean_surface_energy_J_per_m2": null, "ionisation_energy_eV": null, "electron_affinity_eV": null}, "ground_state": {"method": "r²SCAN", "program": "dft", "energy_above_hull_meV_per_atom": 29, "magnetic_order": "none"}, "notes_on_the_results": {"notes": ["As cut, the slab seems to have an electric field inside, from a polar cut or from charge that passes between its sides, and it wasn't relaxed. Another termination of this face needn't have one. Such a field tilts a slab's levels, and makes its energy depend on its thickness. So its figures are unreliable, and none is given as a value.", "The remaining notes are on the crystal's structure and ground state.", "The crystal's relaxation moved far from the starting structure."], "on_the_method": {"known_error": "None applies, since it gives no value."}}, "run_times": {"this_property": ["The learned potential PET-OMat, first guess at the structure, which DFT may not use (11 atoms): 10 s on 4 vCPUs (AMD EPYC).", "The learned potential PET-OMat, screening and relaxations of candidate slabs, 4 runs (at most 128 atoms): from 2.9 min (1 face) to 13 min (13 faces) on 16 vCPUs (AMD EPYC), summing to 24 min.", "r²SCAN single point, 25 runs: from 18 s (22 atoms, 144 k-points) to 13 min (110 atoms, 50 k-points, cell with vacuum) on 16 vCPUs, summing to 56 min.", "r²SCAN single point, 5 runs: from 53 s (11 atoms, 200 k-points) to 69 s (11 atoms, 240 k-points) on 4 vCPUs (Intel Xeon), summing to 5.1 min.", "r²SCAN relaxation in a fixed cell, 6 runs (cell with vacuum): from 37 s (33 atoms, 20 k-points, 8 steps) to 2.2 min (66 atoms, 12 k-points, 4 steps) on 16 vCPUs, summing to 8.0 min.", "r²SCAN single point with band energies, 3 runs (cell with vacuum): from 57 s to 2.0 min (both of those: 44 atoms, 30 k-points, bands at 38 k-points) on 16 vCPUs, summing to 4.8 min.", "r²SCAN single point with band energies, 2 runs (11 atoms, bands at 1 k-point): 21 s (100 k-points) and 26 s (128 k-points) on 4 vCPUs (Intel Xeon).", "HSE06 single point with band energies (11 atoms, 100 k-points, bands at 6 k-points): 23 s on 16 vCPUs (AMD EPYC).", "HSE06 single point, 3 runs (9 k-points, cell with vacuum): from 44 s (33 atoms) to 2.9 min (44 atoms) on 16 vCPUs, summing to 5.4 min.", "Together these used 27 vCPU-hours.", "These runs were for 7 cuts of its faces together."]}}